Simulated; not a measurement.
{"formula": "RbAgNpBr6", "space_group": "P-31c", "property": "relaxed structure and formation energy", "method": {"name": "r²SCAN+rVV10", "program": "dft", "known_error": "On compounds of Pa to Cm in our tests, with or without rVV10, it missed over 50 measured formation enthalpies by 0.07 to 0.08 eV per atom and 147 volumes by 2.2% on average."}, "notes": ["A learned potential took the relaxation's first steps, and DFT finished it. No distortion of lower symmetry was looked for, except any that an order of spins or orbitals brings, so the crystal may be unstable against one.", "The values with spin–orbit coupling rest on a further run, with no atom moved and the spins started along c. All the others leave it out. With Pa to Cm we haven't tested the coupling's effect on the formation energy against measurement, and it can differ much between functionals and between programs.", "The hull is built from a list of measured and predicted phases of these elements, in the same method. Most of those were relaxed by a learned potential and then loosely by DFT, which in a few left the potential's cell as it was.", "In our tests the cohesive energies of 22 transition metals missed by 0.4 eV per atom on average, and a compound carries its elements' errors in proportion.", "In our tests the cohesive energies of Th to Cm missed by up to 1 eV per atom.", "The formation energy is relative to bcc Rb, fcc Ag, α-Np and solid Br₂.", "Our list of phases has no other structure of this formula, so none was compared.", "A partly filled 5f shell has several states in r²SCAN, and a calculation can end in one that is up to 0.1 eV per atom above the lowest, with another gap and another ranking of the magnetic orders.", "The moments on neptunium are the spins alone, without the orbital moment, which opposes the spin and is usually as large or larger. The real moments on neptunium, and their order, may be quite different, or they may vanish.", "Neptunium has no stable isotope, so this crystal is radioactive.", "r²SCAN+rVV10 can choose the wrong magnetic order, or give one to a crystal that really has none."], "caution": "Some of these results are doubtful; see the notes after them.", "structure": {"cell": {"a": 7.132, "c": 15.228}, "sites": [["Rb", "2b", 0, 0, 0], ["Ag", "2c", "1/3", "2/3", 0.25], ["Np", "2d", "2/3", "1/3", 0.25], ["Br", "12i", 0.0094, 0.3637, 0.6427]], "relaxed_in": "r²SCAN+rVV10", "before_relaxation": {"source": "a calculated one from the Alexandria database", "space_group": "P-31c", "cell": {"a": 7.335, "c": 15.476}, "sites": [["Rb", "2b", 0, 0, 0], ["Ag", "2c", "1/3", "2/3", 0.25], ["Np", "2d", "2/3", "1/3", 0.25], ["Br", "12i", 0.0134, 0.3725, 0.6442]]}}, "values": {"formation_energy_eV_per_atom": -1.449, "energy_above_hull_meV_per_atom": 37, "cohesive_energy_eV_per_atom": 3.43, "band_gap_eV": 1.18, "gap_is_direct": true, "least_direct_gap_eV": 1.18, "density_g_per_cm3": 4.5, "volume_Å3_per_atom": 37.27, "magnetic_order": "ferromagnetic", "kind_of_order_is_decided_in_this_method": false, "net_moment_μB_per_formula_unit": 3.0, "formation_energy_with_spin_orbit_eV_per_atom": -1.443, "band_gap_with_spin_orbit_eV": 1.19, "dimensions_of_bonding": 3, "is_polar": false, "nearest_neighbours_Å": {"Np–Br": 2.77, "Ag–Br": 2.86, "Rb–Br": 3.36}, "neighbours": {"Rb": "6 Br at 3.36 Å [RbBr₆ octahedron, angles 83 to 97°]", "Ag": "6 Br at 2.86 Å [AgBr₆ octahedron, angles 84 to 95°]", "Np": "6 Br at 2.77 Å [NpBr₆ octahedron, angles 88 to 95°]", "Br": "1 Np at 2.77 Å, 1 Ag at 2.86 Å and 1 Rb at 3.36 Å"}, "lowest_mixture_of_other_formulas": [{"formula": "Ag2NpBr6", "space_group": "R-3", "share_of_atoms": 0.5, "formation_energy_eV_per_atom": -1.099, "structure_is_from": "Alexandria"}, {"formula": "Rb2NpBr6", "space_group": "P4/mnc", "share_of_atoms": 0.5, "formation_energy_eV_per_atom": -1.873, "structure_is_by_analogy": true}], "energy_above_that_mixture_meV_per_atom": 37}, "notes_on_the_results": {"notes": ["Through its 6 Br, Ag shares edges with 3 Np. Through its 6 Br, Np shares edges with 3 Ag. That count leaves out Rb.", "The magnetic order is undecided, since the lowest states are too close to rank with confidence.", "The gap depends on the order: in r²SCAN+rVV10 and on the same k-points, another state, with opposed spins and no net moment, has a gap that is 0.09 eV wider.", "The band gap is direct, at Γ. Both edges of the gap belong to the majority spin. r²SCAN puts the filled 5f levels of neptunium too high and the empty ones too low, so the real gap may be much wider than r²SCAN's, as it was by 1.5 to 2 eV in our tests of three dioxides."]}, "run_times": {"relaxation_and_ground_state": ["The learned potential PET-OMat, first guess at the structure, which DFT may not use (18 atoms): 6 s on 4 vCPUs (AMD EPYC).", "r²SCAN+rVV10 single point, 7 runs (spin-polarised): from 11 s (18 atoms, 32 k-points, light settings) to 8.0 min (36 atoms, 16 k-points, light settings) on 16 vCPUs, summing to 12 min.", "r²SCAN+rVV10 single point (18 atoms, 32 k-points, light settings): 51 s on 4 vCPUs (Intel Xeon).", "r²SCAN+rVV10 relaxation, 4 runs (spin-polarised): from 1.8 min (18 atoms, 75 k-points, 8 steps) to 67 min (36 atoms, 48 k-points, 8 steps) on 16 vCPUs, summing to 76 min.", "r²SCAN+rVV10 single point with band energies, 3 runs (18 atoms, spin-polarised): from 52 s (12 k-points, bands at 13 k-points) to 91 s (96 k-points, bands at 29 k-points) on 16 vCPUs (Intel Xeon), summing to 3.4 min.", "r²SCAN+rVV10+SOC single point with band energies (18 atoms, 12 k-points, bands at 13 k-points): 4.7 min on 16 vCPUs (Intel Xeon).", "Together these used 26 vCPU-hours."]}}